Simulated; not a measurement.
{"formula": "YCuGe3", "space_group": "P2/m", "property": "relaxed structure and formation energy", "method": {"name": "r²SCAN", "program": "dft", "known_error": "On alloys and other crystals with few anions or none in our tests, it missed measured formation enthalpies by 0.05 eV per atom and volumes by 1.5% on average. Its competing phases and elements may have used any of our builds. Put on one zero, their energies agreed within 0.13 meV per atom in nine of ten, but about one magnetic run in fifty ended in another state."}, "notes": ["A learned potential took the relaxation's first steps, and DFT finished it. No distortion of lower symmetry was looked for, except any that an order of spins or orbitals brings, so the crystal may be unstable against one.", "The hull is built from a list of measured and predicted phases of these elements, in the same method. Most of those were relaxed by a learned potential and then loosely by DFT, which in a few left the potential's cell as it was.", "In our tests the cohesive energies of 22 transition metals missed by 0.4 eV per atom on average, and a compound carries its elements' errors in proportion.", "The states at the Fermi level are averaged over about 0.1 eV.", "A label such as Ge1 counts that element's sites, in the structure's order.", "The formation energy is relative to hcp Y (ferromagnetic in r²SCAN, unlike the real metal; the moments lower that metal by about 40 meV per Y atom), fcc Cu and diamond Ge.", "Our list of phases has no other structure of this formula, so none was compared."], "values": {"formation_energy_eV_per_atom": -0.413, "energy_above_hull_meV_per_atom": 74, "cohesive_energy_eV_per_atom": 4.34, "band_gap_eV": 0.0, "states_at_fermi_level_per_eV_per_atom": 0.19, "unenhanced_sommerfeld_coefficient_mJ_per_K2_per_mol_of_atoms": 0.44, "density_g_per_cm3": 6.56, "volume_Å3_per_atom": 18.74, "magnetic_order": "none", "dimensions_of_bonding": 3, "is_polar": false, "nearest_neighbours_Å": {"Cu–Ge": 2.33, "Y–Ge": 3.05}, "neighbours": {"Y": "10 Ge at 3.05 to 3.44 Å and 4 Cu (2 at 3.06 and 2 at 3.36 Å)", "Cu": "5 Ge at 2.33 to 2.51 Å and 4 Y (2 at 3.06 and 2 at 3.36 Å)", "Ge1": "2 Cu at 2.43 Å, 3 Ge (1 at 2.45 and 2 at 2.66 Å) and 2 Y at 3.05 and 3.44 Å [2 more Ge at 3.30 Å]", "Ge2": "2 Cu at 2.37 and 2.51 Å, 3 Ge (1 at 2.47 and 2 at 2.66 Å) and 2 Y at 3.15 Å", "Ge3": "1 Cu at 2.33 Å, 2 Ge at 2.46 and 2.51 Å and 6 Y (2 at 3.11, 2 at 3.14 and 2 at 3.18 Å)"}, "lowest_mixture_of_other_formulas": [{"formula": "Y2CuGe6", "space_group": "Cmce", "share_of_atoms": 0.6, "formation_energy_eV_per_atom": -0.504, "structure_is_by_analogy": true}, {"formula": "YCu2Ge2", "space_group": "I4/mmm", "share_of_atoms": 0.333, "formation_energy_eV_per_atom": -0.552, "structure_is_from": "the Materials Project"}, {"formula": "Ge", "share_of_atoms": 0.067}], "energy_above_that_mixture_meV_per_atom": 74}, "structure": {"cell": {"a": 4.291, "b": 4.091, "c": 10.863, "beta": 100.7}, "sites": [["Y", "2m", 0.1647, 0, 0.3392], ["Cu", "2n", 0.337, 0.5, 0.776], ["Ge", "2m", 0.4891, 0, 0.112], ["Ge", "2n", 0.0928, 0.5, 0.1148], ["Ge", "2n", 0.2807, 0.5, 0.5585]], "relaxed_in": "r²SCAN", "before_relaxation": {"source": "a calculated one from the Alexandria database", "space_group": "P2/m", "cell": {"a": 4.293, "b": 4.138, "c": 10.991, "beta": 100.7}, "sites": [["Y", "2m", 0.1695, 0, 0.339], ["Cu", "2n", 0.3419, 0.5, 0.7753], ["Ge", "2m", 0.4948, 0, 0.1124], ["Ge", "2n", 0.0881, 0.5, 0.1149], ["Ge", "2n", 0.28, 0.5, 0.5595]]}}, "notes_on_the_results": {"notes": ["No lower state came from starting with parallel spins.", "Its electrons could fill whole bands, but these overlap the next by at least 0.93 eV."]}, "run_times": {"relaxation_and_ground_state": ["The learned potential PET-MAD, first guess at the structure, which DFT may not use (10 atoms): 9 s on 4 vCPUs (Intel Xeon).", "r²SCAN single point, 2 runs (10 atoms): 14 s (60 k-points, spin-polarised) and 14 s (192 k-points, light settings) on 4 vCPUs (Intel Xeon).", "r²SCAN single point, 3 runs (10 atoms): from 7 s (192 k-points, spin-polarised, light settings) to 14 s (480 k-points) on 16 vCPUs, summing to 29 s.", "r²SCAN relaxation, 2 runs (10 atoms): 13 s (210 k-points, 7 steps) and 18 s (480 k-points, 5 steps) on 16 vCPUs (AMD EPYC).", "r²SCAN single point with band energies (10 atoms, 240 k-points, bands at 358 k-points): 17 s on 16 vCPUs (AMD EPYC).", "Together these used 23 vCPU-minutes."]}}